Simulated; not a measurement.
{"formula": "Cs2ZnPo2", "space_group": "Ibam", "property": "electric field gradients and quadrupole couplings", "method": {"name": "r²SCAN+rVV10", "program": "dft", "known_error": "In our tests on 74 crystals, 83 quadrupole couplings of various elements lay typically 10% from the measured ones, and within 25% four times in five, though small ones can be far off."}, "notes": ["The gradients are for atoms at rest. Vzz is the tensor's principal value of largest size. A coupling is the size of eQVzz/h, for the isotope's tabulated quadrupole moment Q (Stone, IAEA, INDC(NDS)-0833, 2021).", "Spin–orbit coupling is left out, which can move the gradients at and beside Po. In our tests it moved some heavy elements' by next to nothing, and Bi's in Bi₂Se₃ by over half.", "We haven't compared a gradient at Po with measurement, so the known error doesn't cover it.", "The remaining notes are on the crystal's structure and ground state.", "Nearly all the compounds of Po from which the hull is built are copies of like elements' compounds, so a missing competing phase is likelier than usual.", "Without spin–orbit coupling, the gap in r²SCAN+rVV10 of a compound of Pb, Bi or Po can be far wider than the real one, as it is in PbTe and Bi₂Te₃.", "With spin–orbit coupling a gap in r²SCAN+rVV10 is usually too narrow, so it needn't be nearer the real one than the gap without."], "caution": "Some of these results are doubtful; see the notes after them.", "structure": {"cell": {"a": 7.927, "b": 15.435, "c": 7.307}, "sites": [["Cs", "8j", 0.1786, 0.3576, 0], ["Zn", "4a", 0, 0, 0.25], ["Po", "8j", 0.1798, 0.1005, 0]], "relaxed_in": "r²SCAN+rVV10", "starting_structure": "a guess, made by putting other elements into another crystal's structure, with its cell estimated from like compounds, by learned potentials and a fit to DFT's volumes"}, "values": {"sites": {"Cs": {"Vzz_1e21_V_per_m2": 3.54, "asymmetry": 1.0, "isotope": "133Cs", "quadrupole_coupling_size_MHz": 0.293, "highest_NQR_line_MHz": 0.056}, "Zn": {"Vzz_1e21_V_per_m2": 0.78, "asymmetry": 0.74, "Vzz_axis": "along a", "isotope": "67Zn", "quadrupole_coupling_size_MHz": 2.29, "highest_NQR_line_MHz": 0.633}, "Po": {"Vzz_1e21_V_per_m2": -49.0, "asymmetry": 0.22}}}, "ground_state": {"method": "r²SCAN+rVV10", "program": "dft", "energy_above_hull_meV_per_atom": 0, "magnetic_order": "none"}, "notes_on_the_results": {"notes": ["Where the asymmetry is near 1, Vzz's sign and axis say little."]}, "run_times": {"this_property": ["r²SCAN+rVV10 single point with electric field gradients (10 atoms, 96 k-points): 70 s on 4 vCPUs (Intel Xeon)."]}}